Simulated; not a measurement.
{"formula": "SrCaAg2", "space_group": "Amm2", "property": "Bader charges", "method": {"name": "r²SCAN, with Bader's analysis of the density", "program": "our DFT code", "known_error": "In our tests on over 100 crystals, our DFT code's and VASP's mean charges of an element differed by 0.01 e in the median, and by about 0.3 e at most, in perchlorates, where our DFT code's match a calculation with all the electrons."}, "notes": ["A Bader charge is not an oxidation state: in a salt it's usually smaller, and in an alloy it also counts how the atoms share the space.", "Our own script averages the atoms' charges, and gives any maximum of the density on a bond between two like atoms of a non-metal or metalloid to those atoms.", "Electrons between the atoms, as in an electride, count as an atom's unless the density has a maximum there."], "values": {"mean_charges_e": {"Sr": 1.3, "Ca": 1.34, "Ag": -1.32}, "mean_basin_volumes_Å3": {"Sr": 22.2, "Ca": 17.4, "Ag": 38.7}}, "structure": {"cell": {"a": 4.699, "b": 4.289, "c": 11.609}, "sites": [["Sr", "2a", 0, 0, 0], ["Ca", "2b", 0.5, 0, 0.2812], ["Ag", "2a", 0, 0, 0.7166], ["Ag", "2b", 0.5, 0, 0.5765]], "relaxed_in": "r²SCAN", "starting_structure": "a calculated one from the Alexandria database"}, "ground_state": {"method": "r²SCAN", "program": "our DFT code", "energy_above_hull_meV_per_atom": 12, "magnetic_order": "none"}, "run_times": {"this_property": ["Our DFT code, r²SCAN single point with Bader charges (4 atoms, 1,920 k-points): 42 s on 4 vCPUs (AMD EPYC)."]}}